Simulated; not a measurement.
{"material": "amorphous SiO₂/largely crystalline HfO₂ with an oxide layer of 75% Te and 25% Sr", "family": "dipole layers between amorphous silica and largely crystalline hafnia", "design": {"dopant": "Sr", "codopant": "Te", "share": 75}, "added_cations_1e14_per_cm2": {"Sr": 1.81, "Te": 5.44}, "method": "Learned potentials made this structure. NEP89 quenched the two films, and PET-MAD relaxed them, and then, with every mass set to 25 u, melted the middle of the stack at 5000 K, held it at 3200 K for 4.5 ps, cooled it to 1400 K in 9 ps and then to 100 K, and relaxed it. r²SCAN at 500 eV (PAW, Γ point, dipole correction) then relaxed it for up to 12 steps, towards 0.12 eV/Å. Atoms tagged 0 stayed where the potentials put them, and those tagged 2 moved as one body. The undoped stacks' and crystalline oxides' values were calculated beforehand in the DFT code, with the same PAW files. A threshold shift is the vacuum step of a blank, which is the same stack with a layer of HfO₂, less this stack's.", "check_against_measurements": "This method missed its check: for six elements, differences between mean shifts were 0.32 V off, where 0.25 was allowed and predicting no change gives 0.44. That supports a large change's direction, and not its size. The other quantities are unchecked. Measured with Sr alone, in other stacks: the most negative of five caps of unknown dose (Kirsch et al., Applied Physics Letters, 2008), whose shifts were 0.25 to 0.6 V in size (Sivasubramani et al., VLSI Symposium 2007). No measured shift was compared for Te.", "limits": "There is no silicon channel, gate metal or fixed charge, and the layer was put at the interface by hand. The potentials have no explicit long-range electrostatics. PET-MAD's energies favour large dipoles more than r²SCAN's do, so it probably exaggerates differences between layers. The slab's free faces can set its gap. The melt's height is fixed by an assumed volume for each oxide, which the added thickness mostly repeats.", "note": "This is one small glass. Its step scatters from glass to glass by 0.6 to 1.2 V, depending on the layer, so only the mean of many is a prediction. A state's shares are as the DFT code divides it among the atoms, and another division would give other shares.", "zero_of_the_shifts": "The blank only adds HfO₂ to HfO₂, which should shift nothing, yet its vacuum step lies 0.26 ± 0.05 V from that of the stack with no layer, for an unknown cause. So the zero of these shifts is unsure by about that much, and those from the blank were mostly more negative than the measured ones.", "threshold_shift_of_all_cells_V": {"mean": -0.873, "standard_error": 0.079, "cells": 127, "mean_from_the_stack_with_no_layer": -0.61}, "r2SCAN": {"vacuum_step_hafnia_less_silica_eV": -0.325, "slab_gap_eV": 2.661, "highest_filled_state_shares": {"Si": 0.0, "O": 0.95, "Hf": 0.05, "Te": 0.0, "Sr": 0.0}, "lowest_empty_state_shares": {"Si": 0.01, "O": 0.45, "Hf": 0.02, "Te": 0.51, "Sr": 0.0}, "threshold_shift_V": -0.836, "largest_force_left_eV_per_angstrom": 0.103, "dopants": {"Sr": {"effective_coordination_number": 6.18, "oxygen_bond_angstrom": 2.555, "share_of_its_oxygens_on_Si": 0.07, "share_of_its_oxygens_on_Hf": 0.71}, "Te": {"effective_coordination_number": 3.21, "oxygen_bond_angstrom": 1.909, "share_of_its_oxygens_on_Si": 0.11, "share_of_its_oxygens_on_Hf": 0.67}}, "Si_O_Si_bridges": 46, "oxygens_on_one_Si": 4, "O_O_bonds": 0}, "structure_from_the_learned_potentials": {"cell_angstrom": [10.5, 10.5, 30.0], "elements": "Si Si O O Si O Si O Si Si O O O O O O Si O O Si O O Si O O O O O Si O O O O Si O O Si Si O O Si O Si Si O O Si Si O O O O O O Si O O O O O O O Si O O Si O Si Si O O Si O O O O O O Hf O Hf O O O Hf O O O O O O O Hf O O Hf O O O Hf O Hf Hf Hf Hf O Hf O Hf Hf O Hf O O O O O Hf O O Hf Hf O O Hf Hf O O O O O O O O O Hf Hf O O O Hf O Hf Hf Te Te O Te O Te O O O O O Te O O Sr O Sr Te O O O O", "tags": "0101000011100001110111100100111111100110000111000101011000111001111011102221111221112111112212221111212212212112212121122121211112111222112111121111111111111111111111", "positions_angstrom": [[4.026, 0.804, 6.218], [8.978, 4.149, 10.737], [7.85, 9.579, 5.372], [7.806, 6.756, 9.82], [6.425, 9.243, 6.129], [7.815, 1.216, 8.585], [9.622, 6.257, 6.047], [5.628, 2.714, 8.865], [4.97, 7.749, 11.091], [2.88, 2.413, 10.96], [1.568, 5.483, 12.042], [0.784, 2.546, 5.527], [5.471, 4.987, 5.578], [0.204, 5.222, 5.346], [9.85, 6.064, 7.666], [5.421, 7.725, 9.514], [7.05, 2.314, 9.495], [2.008, 9.773, 9.499], [6.724, 6.075, 7.639], [6.37, 6.467, 9.125], [10.249, 4.569, 9.852], [3.632, 3.71, 10.323], [1.844, 4.334, 13.161], [9.876, 7.841, 5.7], [8.093, 5.905, 5.537], [4.791, 9.256, 11.607], [2.8, 4.302, 5.466], [1.184, 4.244, 7.539], [7.8, 6.8, 11.438], [6.882, 1.78, 11.028], [1.68, 6.065, 9.342], [2.089, 1.813, 9.636], [9.754, 8.95, 14.707], [4.704, 4.017, 9.164], [5.615, 5.191, 9.777], [3.598, 0.368, 7.751], [8.024, 10.09, 8.495], [2.05, 6.5, 10.886], [6.249, 7.046, 11.92], [4.524, 2.376, 6.062], [1.084, 0.961, 5.83], [5.212, 10.276, 5.745], [9.383, 9.387, 5.941], [8.955, 9.55, 11.387], [8.444, 5.327, 11.784], [3.927, 1.303, 11.494], [1.238, 4.073, 5.927], [2.177, 0.593, 8.54], [4.113, 4.438, 7.719], [7.5, 2.19, 13.653], [6.049, 7.687, 5.731], [3.611, 6.867, 11.164], [2.629, 0.649, 5.349], [8.139, 9.561, 9.997], [8.025, 1.765, 12.174], [6.734, 9.429, 7.731], [9.28, 9.691, 7.547], [1.032, 0.646, 7.418], [7.91, 3.681, 9.609], [1.997, 2.965, 12.234], [1.187, 7.838, 11.126], [10.432, 10.447, 5.248], [4.257, 4.004, 6.161], [8.409, 0.205, 12.398], [5.566, 3.517, 14.949], [1.44, 9.415, 10.978], [10.456, 10.03, 11.13], [0.467, 5.274, 8.559], [3.921, 10.421, 12.4], [10.128, 6.315, 16.481], [7.8, 2.675, 16.277], [6.55, 6.152, 6.044], [5.507, 9.703, 23.94], [7.972, 8.284, 22.597], [2.957, 9.827, 24.053], [3.062, 3.267, 16.374], [6.68, 6.417, 20.491], [0.211, 1.107, 22.009], [2.838, 2.962, 18.735], [10.48, 9.855, 24.096], [9.808, 1.28, 23.743], [0.17, 8.124, 21.957], [4.197, 9.726, 19.629], [0.459, 2.519, 16.328], [9.576, 4.618, 23.61], [3.576, 9.701, 16.616], [1.41, 9.909, 20.295], [0.17, 4.766, 21.93], [6.788, 8.288, 18.364], [9.304, 2.83, 19.988], [3.068, 6.484, 23.981], [7.997, 4.432, 22.426], [5.412, 8.027, 19.815], [0.572, 2.943, 23.89], [8.441, 6.31, 24.071], [6.728, 9.888, 22.37], [3.773, 7.433, 14.978], [6.699, 1.151, 18.304], [9.385, 9.919, 19.977], [7.84, 2.98, 18.448], [5.536, 1.228, 22.134], [0.584, 4.51, 16.429], [4.212, 8.167, 23.491], [1.902, 2.939, 22.364], [7.877, 9.941, 18.523], [2.724, 8.194, 22.077], [1.613, 9.89, 22.447], [4.418, 0.126, 13.882], [4.264, 0.98, 23.744], [0.024, 1.17, 19.905], [4.008, 1.354, 18.252], [9.634, 7.959, 23.648], [0.381, 6.37, 23.952], [5.445, 4.795, 22.011], [2.802, 4.732, 22.136], [2.253, 5.832, 16.43], [5.789, 1.671, 24.752], [5.483, 4.692, 19.923], [1.391, 6.421, 20.26], [8.659, 2.89, 24.452], [6.938, 6.259, 22.553], [2.736, 6.312, 18.668], [8.047, 0.8, 23.022], [1.424, 4.59, 18.403], [4.331, 4.868, 23.645], [10.438, 4.576, 19.826], [9.461, 4.281, 17.905], [6.735, 4.599, 18.291], [4.116, 6.492, 20.104], [3.488, 2.944, 23.814], [1.364, 2.991, 20.371], [9.516, 6.427, 19.53], [3.998, 4.662, 18.412], [5.56, 6.696, 23.927], [2.742, 1.076, 22.222], [1.695, 6.394, 22.382], [5.348, 1.258, 19.901], [6.598, 2.886, 20.133], [6.02, 4.223, 24.432], [5.412, 8.305, 21.851], [2.627, 10.13, 18.43], [9.388, 8.404, 17.97], [0.149, 8.207, 19.728], [6.849, 2.737, 23.512], [10.106, 0.87, 16.204], [8.569, 6.634, 17.637], [8.696, 8.051, 11.996], [3.861, 4.88, 15.74], [9.182, 2.83, 11.71], [7.398, 3.726, 14.803], [1.017, 10.243, 16.668], [4.374, 7.404, 17.798], [0.748, 4.396, 14.351], [9.349, 1.059, 18.011], [7.643, 7.217, 15.76], [7.922, 8.869, 14.848], [6.689, 10.06, 20.331], [1.52, 1.323, 18.593], [1.309, 8.071, 15.568], [2.35, 9.913, 12.22], [4.93, 1.306, 15.892], [4.828, 8.334, 16.188], [1.72, 8.165, 18.347], [4.088, 2.912, 20.288], [3.286, 4.652, 13.912], [7.678, 10.041, 16.342]]}, "structure_after_r2SCAN": {"cell_angstrom": [10.5, 10.5, 30.0], "elements": "Si Si O O Si O Si O Si Si O O O O O O Si O O Si O O Si O O O O O Si O O O O Si O O Si Si O O Si O Si Si O O Si Si O O O O O O Si O O O O O O O Si O O Si O Si Si O O Si O O O O O O Hf O Hf O O O Hf O O O O O O O Hf O O Hf O O O Hf O Hf Hf Hf Hf O Hf O Hf Hf O Hf O O O O O Hf O O Hf Hf O O Hf Hf O O O O O O O O O Hf Hf O O O Hf O Hf Hf Te Te O Te O Te O O O O O Te O O Sr O Sr Te O O O O", "tags": "0101000011100001110111100100111111100110000111000101011000111001111011102221111221112111112212221111212212212112212121122121211112111222112111121111111111111111111111", "positions_angstrom": [[4.026, 0.804, 6.218], [8.978, 4.134, 10.704], [7.85, 9.579, 5.372], [7.815, 6.738, 9.795], [6.425, 9.243, 6.129], [7.815, 1.216, 8.585], [9.622, 6.257, 6.047], [5.628, 2.714, 8.865], [4.962, 7.735, 11.034], [2.864, 2.397, 10.9], [1.527, 5.436, 11.903], [0.784, 2.546, 5.527], [5.471, 4.987, 5.578], [0.204, 5.222, 5.346], [9.85, 6.064, 7.666], [5.418, 7.7, 9.464], [7.053, 2.324, 9.468], [2.016, 9.776, 9.494], [6.724, 6.075, 7.639], [6.373, 6.443, 9.12], [10.257, 4.571, 9.845], [3.622, 3.705, 10.306], [1.733, 4.256, 12.995], [9.876, 7.841, 5.7], [8.093, 5.905, 5.537], [4.762, 9.256, 11.474], [2.8, 4.302, 5.466], [1.184, 4.244, 7.539], [7.804, 6.78, 11.405], [6.868, 1.77, 10.981], [1.676, 6.108, 9.284], [2.077, 1.831, 9.577], [9.532, 8.981, 14.478], [4.706, 4.013, 9.162], [5.624, 5.174, 9.785], [3.598, 0.368, 7.751], [8.024, 10.09, 8.495], [2.057, 6.501, 10.831], [6.253, 7.064, 11.875], [4.524, 2.376, 6.062], [1.084, 0.961, 5.83], [5.212, 10.276, 5.745], [9.383, 9.387, 5.941], [8.966, 9.529, 11.362], [8.418, 5.296, 11.758], [3.918, 1.298, 11.436], [1.238, 4.073, 5.927], [2.177, 0.593, 8.54], [4.113, 4.438, 7.719], [7.458, 2.225, 13.527], [6.049, 7.687, 5.731], [3.617, 6.839, 11.116], [2.629, 0.649, 5.349], [8.142, 9.537, 9.981], [8.025, 1.748, 12.1], [6.734, 9.429, 7.731], [9.28, 9.691, 7.547], [1.032, 0.646, 7.418], [7.918, 3.687, 9.564], [1.876, 2.886, 12.095], [1.208, 7.838, 11.122], [10.432, 10.447, 5.248], [4.257, 4.004, 6.161], [8.402, 0.194, 12.348], [5.46, 3.504, 14.691], [1.446, 9.413, 10.966], [10.46, 10.017, 11.109], [0.467, 5.274, 8.559], [3.935, 10.404, 12.32], [9.927, 6.2, 16.191], [7.591, 2.549, 16.063], [6.55, 6.152, 6.044], [5.314, 9.572, 23.603], [7.779, 8.153, 22.26], [2.764, 9.696, 23.716], [3.011, 3.135, 16.107], [6.494, 6.291, 20.139], [0.026, 0.981, 21.678], [2.661, 2.838, 18.412], [10.287, 9.723, 23.759], [9.615, 1.149, 23.406], [-0.03, 7.986, 21.617], [4.009, 9.599, 19.316], [0.361, 2.414, 16.081], [9.382, 4.486, 23.273], [3.446, 9.666, 16.316], [1.218, 9.771, 19.962], [-0.02, 4.648, 21.592], [6.61, 8.175, 18.022], [9.134, 2.696, 19.696], [2.875, 6.353, 23.644], [7.803, 4.301, 22.089], [5.228, 7.905, 19.476], [0.379, 2.812, 23.553], [8.248, 6.179, 23.734], [6.535, 9.757, 22.033], [3.435, 7.44, 14.612], [6.51, 1.044, 18.006], [9.197, 9.798, 19.658], [7.663, 2.848, 18.188], [5.343, 1.097, 21.797], [0.386, 4.41, 16.162], [4.018, 8.035, 23.154], [1.708, 2.808, 22.027], [7.685, 9.827, 18.208], [2.531, 8.062, 21.74], [1.42, 9.759, 22.11], [4.514, 0.038, 13.773], [4.07, 0.849, 23.407], [-0.151, 1.042, 19.585], [3.836, 1.233, 17.971], [9.44, 7.828, 23.311], [0.188, 6.238, 23.615], [5.26, 4.67, 21.676], [2.609, 4.6, 21.799], [2.09, 5.692, 16.136], [5.596, 1.539, 24.415], [5.291, 4.57, 19.595], [1.201, 6.305, 19.923], [8.466, 2.758, 24.115], [6.744, 6.127, 22.216], [2.546, 6.216, 18.341], [7.854, 0.669, 22.685], [1.245, 4.476, 18.089], [4.138, 4.736, 23.308], [10.259, 4.457, 19.506], [9.277, 4.14, 17.601], [6.514, 4.42, 17.961], [3.926, 6.393, 19.765], [3.295, 2.813, 23.477], [1.181, 2.878, 20.034], [9.327, 6.312, 19.175], [3.806, 4.561, 18.1], [5.367, 6.565, 23.59], [2.548, 0.944, 21.885], [1.502, 6.263, 22.046], [5.162, 1.144, 19.606], [6.422, 2.758, 19.863], [5.827, 4.092, 24.095], [5.22, 8.178, 21.512], [2.459, 10.013, 18.11], [9.193, 8.298, 17.632], [-0.043, 8.087, 19.4], [6.656, 2.606, 23.175], [9.975, 0.8, 15.892], [8.369, 6.553, 17.309], [8.728, 8.017, 11.943], [3.742, 4.775, 15.526], [9.198, 2.79, 11.627], [7.283, 3.72, 14.68], [0.851, 10.15, 16.34], [4.152, 7.323, 17.421], [0.574, 4.313, 14.106], [9.188, 0.928, 17.68], [7.533, 7.144, 15.421], [7.706, 8.825, 14.566], [6.505, 9.938, 19.995], [1.354, 1.188, 18.292], [1.034, 7.945, 15.305], [2.351, 9.93, 12.198], [4.985, 1.236, 15.76], [4.569, 8.252, 15.791], [1.512, 8.051, 18.001], [3.901, 2.808, 19.968], [3.175, 4.516, 13.726], [7.423, 9.976, 16.04]]}, "run_times": ["melt and quench of 2 cells with the learned potential PET-MAD, 64 runs (166 atoms): 2,461 to 4,590 s each on 4 vCPUs (AMD EPYC, Intel Xeon).", "r²SCAN relaxation, 128 runs (166 atoms): 135 to 1,340 s each on 16 vCPUs (AMD EPYC, Intel Xeon).", "HSE06 single point, 3 runs (166 atoms): 553 to 999 s each on 16 vCPUs (AMD EPYC, Intel Xeon)."]}